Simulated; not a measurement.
{"formula": "C8H18N3OP", "space_group": "P-1", "property": "refractive index and optical absorption", "method": {"name": "r²SCAN+rVV10 by independent particles, moved to HSE06's gap, without excitons, local fields, phonons or spin–orbit coupling", "program": "dft", "known_error": "In our tests on three crystals of molecules or rare-gas atoms the refractive index was 6 to 9% too high, partly because their relaxed cells are denser than the measured ones."}, "notes": ["The onsets rest on HSE06's gap, which is too narrow in such crystals, and leave out excitons, which lower a real edge and so take back much of that error, or reverse it. In our two tests, that gap lay 0.3 and 0.4 eV above the measured edge of absorption.", "The remaining notes are on the crystal's structure and ground state.", "In a crystal of molecules, the gap in r²SCAN+rVV10 was typically 35 to 45% narrower than by G₀W₀ in our tests."], "structure": {"cell": {"a": 5.212, "b": 9.413, "c": 11.147, "alpha": 95.77, "beta": 96.79, "gamma": 102.12}, "sites": [["C", "2i", 0.0406, 0.3108, 0.4649], ["C", "2i", 0.091, 0.4449, 0.8171], ["C", "2i", 0.1824, 0.2248, 0.3844], ["C", "2i", 0.2098, 0.3181, 0.8485], ["C", "2i", 0.2516, 0.3053, 0.9827], ["C", "2i", 0.2759, 0.098, 0.4292], ["C", "2i", 0.3323, 0.3112, 0.298], ["C", "2i", 0.3843, 0.2619, 0.7675], ["H", "2i", 0.0519, 0.4434, 0.7187], ["H", "2i", 0.0477, 0.7548, 0.4688], ["H", "2i", 0.0966, 0.5623, 0.1466], ["H", "2i", 0.0613, 0.2776, 0.0166], ["H", "2i", 0.1152, 0.6536, 0.5906], ["H", "2i", 0.179, 0.4088, 0.514], ["H", "2i", 0.1956, 0.349, 0.2333], ["H", "2i", 0.2223, 0.5498, 0.8568], ["H", "2i", 0.2198, 0.9593, 0.9665], ["H", "2i", 0.2457, 0.0705, 0.5195], ["H", "2i", 0.361, 0.4104, 0.033], ["H", "2i", 0.4101, 0.9624, 0.8531], ["H", "2i", 0.3614, 0.2221, 1.0036], ["H", "2i", 0.4438, 0.2466, 0.2469], ["H", "2i", 0.4472, 0.0702, 0.3937], ["H", "2i", 0.4305, 0.3147, 0.6879], ["H", "2i", 0.4704, 0.408, 0.3491], ["H", "2i", 0.4649, 0.7902, 0.192], ["P", "2i", 0.0038, 0.016, 0.7962], ["O", "2i", 0.234, 0.9867, 0.1407], ["N", "2i", 0.0315, 0.0745, 0.3424], ["N", "2i", 0.107, 0.185, 0.7611], ["N", "2i", 0.2214, 0.9462, 0.8744]], "relaxed_in": "r²SCAN+rVV10", "starting_structure": "a measured one from the Crystallography Open Database"}, "values": {"refractive_index_at_long_wavelengths": 1.59, "electronic_permittivity": 2.52, "refractive_index_at_589_nm": 1.6, "refractive_index_at_589_nm_by_polarisation": {"at 38° from c": 1.59, "at 29° from a": 1.59, "at 26° from b": 1.62}, "birefringence_at_long_wavelengths": 0.032, "birefringence_at_589_nm": 0.035, "abbe_number": 64, "onset_of_direct_absorption_at_1_per_μm_eV": 6.8, "onset_above_band_gap_eV": 0.24, "onset_of_direct_absorption_at_10_per_μm_eV": 7.52, "direct_absorption_at_589_nm_per_μm": 0, "efficiency_of_an_ideal_solar_cell_0.5_μm_thick_by_direct_absorption_percent": 0.0}, "ground_state": {"method": "r²SCAN+rVV10", "program": "dft", "energy_above_hull_meV_per_atom": 145, "magnetic_order": "none"}, "notes_on_the_results": {"notes": ["Every transition is moved up by 1.09 eV, which makes the least direct gap 6.59 eV, as in HSE06. The band gap in HSE06 is 6.56 eV, and without phonons nothing is absorbed between the two.", "The transition across r²SCAN+rVV10's least direct gap, at Γ, is forbidden or nearly so: its Kane energy 2|p|²/m is under 0.01 eV. The first transition at that point whose mean Kane energy is 1 eV or more lies 2.20 eV higher.", "Some polarisation reaches 1 per μm at 6.68 eV, and at 7.26 eV all of them do, a spread of 0.58 eV. The first polarisation lies at 19° from b and the last at 44° from c, 58° apart. In between, the strongest absorption falls back to 1.5 per μm, at 6.88 eV.", "Up to 14 eV, the mean ε₂, smoothed by 0.1 eV, has a peak of 0.83 at 8.0 eV.", "The remaining notes are on the crystal's structure and ground state.", "Its volume ends 8% smaller than in the measured structure from which it began. The calculation leaves out thermal and zero-point expansion."]}, "run_times": {"this_property": ["HSE06 single point with band energies (62 atoms, 12 k-points, bands at 4 k-points): 26 s on 16 vCPUs (AMD EPYC).", "r²SCAN+rVV10 single point with independent-particle optics (62 atoms, 40 k-points, 20-point k-mesh for the optics, 221 bands, k·p interpolation between the k-points): 35 s on 16 vCPUs (AMD EPYC).", "r²SCAN+rVV10 single point with independent-particle optics (62 atoms, 40 k-points, 1 k-point for the optics, 102 empty bands): 30 s on 16 vCPUs (AMD EPYC).", "Together these used 24 vCPU-minutes."]}}